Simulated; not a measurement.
{"film": "amorphous Hf₂Si₂O₅N₂", "guest": "Sb", "charge": "+1", "method": "Plane-wave PAW DFT in our DFT code, at Γ, in fixed periodic cells with one added atom of the guest. Many starts were proposed by a learned potential, and r²SCAN found every structure here, with a cutoff of 330 eV, coarse grids and a held total spin. Energies are single points at those structures, with a free spin and the program's search for lower electronic states, in r²SCAN, r²SCAN+rVV10 and PBEsol at 570 eV, and in HSE06 and DD-PBE0 at 510 eV. (The cutoffs are smooth, and the program's warnings quote their upper ends, 10% higher.) Another method may prefer another site, spin or path than r²SCAN's. DD-PBE0 is PBE0 with 1/ε∞ of exact exchange, here 0.27. A full shell with a wide gap was tested for a magnetic state only in r²SCAN. There is no spin–orbit coupling, and no thermal or zero-point term. A cell's highest filled and lowest empty Kohn–Sham levels are given where they lie at the guest, shifted for its images, which can put them outside the gap.", "cells": "The film is modelled by 6 periodic cells, with no surface, which were chosen from 12 for a low energy, a wide gap and few dangling bonds. First the learned potential PET-MAD-S 1.6 quenched them from the melt at a median rate of about 70 K/ps, with springs to keep hot anions from pairing. r²SCAN, in an earlier build of our DFT code, then aged each by keeping whichever of over 100 local disturbances lowered it, and r²SCAN+rVV10 relaxed it to zero stress. This record uses 2 of them.", "check_against_measurements": "This film and charge haven't been checked. In the method's main check, which it missed, singly charged ions' barriers in SiO₂ and As₂Se₃ were about a quarter too low. Six looser comparisons were from 56% too low to 31% too high, and four disputed or doubtful measurements were missed by factors of 2 to 9.", "known_errors": "Cells' barriers scatter by a median 21% of their mean. A missed chain leaves a barrier too high, and a missed site too low. Searched twice as hard from another seed, 11 barriers under 2.8 eV moved by a mean of 7% (37% at worst). Higher ones are usually too high: 11 moved by a mean of 12% (39% at worst), mostly downwards. The RPA, at r²SCAN's structures, differed from 113 full shells' barriers by a mean of 4%, and VASP's r²SCAN from 14 barriers by 1%. In cells four times as large, 9 barriers at charge +1 moved by a mean of 1.4%, and 3 other saddles weren't found again. Real films have rarer and deeper traps, and other defects, than a few small cells do.", "film_alone": {"atoms_in_a_cell": {"Hf": 20, "N": 20, "O": 50, "Si": 20}, "density_g_per_cm3": 6.31, "r²SCAN_permittivity_at_Γ_as_a_median_of_three_cells": {"static": 11.9, "optical": 3.76}, "gap_at_Γ_eV": {"r²SCAN": 3.48, "r²SCAN+rVV10": 3.44, "PBEsol": 3.03, "HSE06": 4.38, "DD-PBE0": 5.3}}, "definitions": "A cell's barrier is the highest top on the lowest chain of hops found that takes the guest from its lowest site to a site at least 10 Å away, and counts from the lowest site. The search, in r²SCAN, pulled the guest from the low sites in many directions, ran elastic bands between some of them, converged the saddles that mattered, and relaxed to both sides of each. The other methods were run only at the first site and r²SCAN's one or two highest tops, so they can miss their own highest. It's that atom's own barrier, with no field and no other defect. The charge is the whole cell's, and the barrier has no correction for its images. The film's strain energy is that of its atoms as they stand, with the guest taken away, over the untouched film. Its lasting change compares the last site with the first, each emptied and relaxed. Two of the film's atoms count as bonded up to 0.33 Å over their covalent radii's sum, unless both are Si, Ge, B or P and they share two or more N, O or C neighbours. A bond is listed as broken or made only if their distance also changes by over 0.5 Å, and a metal's contacts with metals, Si or Ge aren't listed.", "this_charge's_mean_energy_over_the_stablest_at_mid-gap_eV": {"r²SCAN": 0.0, "HSE06": 0.0}, "mean_barrier_eV": {"r²SCAN": 3.59, "r²SCAN+rVV10": 3.57, "PBEsol": 3.1, "HSE06": 3.55, "DD-PBE0": 3.58}, "methods_spread_percent_of_r²SCAN's": 14, "methods_agree_on_the_cells'_order": false, "rates": {"about": "log₁₀ of the rate a second of such a move, from each method's mean barrier, with an assumed prefactor of 10¹³ a second, no field, and the film and the charge unchanged. An error of 0.2 eV is 1.5 powers of ten at 400 °C.", "100 °C": {"r²SCAN": -35.5, "r²SCAN+rVV10": -35.2, "PBEsol": -28.9, "HSE06": -34.9, "DD-PBE0": -35.4, "r²SCAN's_slowest_and_fastest_cells": [-36.2, -34.7]}, "400 °C": {"r²SCAN": -13.9, "r²SCAN+rVV10": -13.7, "PBEsol": -10.2, "HSE06": -13.6, "DD-PBE0": -13.8, "r²SCAN's_slowest_and_fastest_cells": [-14.3, -13.5]}}, "by_cell": {"cell 1": {"search": "4 paths that a learned potential proposed, 203 pulls and 14 bands met 103 sites and 19 converged saddles, in 8,734 force calls, of which the last 4,991 gained little or nothing.", "barrier_eV": {"r²SCAN": 3.53, "r²SCAN+rVV10": 3.49, "PBEsol": 2.99, "HSE06": 3.6, "DD-PBE0": 3.64}, "r²SCAN": {"lowest_site": {"film's_bonds_changed": {"broken": {"Hf–N": 3, "Hf–O": 2}, "made": {"Hf–N": 3, "Hf–O": 1}}, "neighbours_Å": "N 2.09, N 2.31, O 2.63, Hf 3.00, Hf 3.04", "guest's_Bader_charge_e": 0.73, "cell's_moment_μB": 0, "highest_filled_level": {"over_the_film's_valence_edge_eV": 0.89, "share_on_the_guest": 0.46}, "film's_strain_energy_eV": 3.11, "atoms_within_3.6_Å_of_the_guest_xyz": "N -0.23 1.71 1.18; N -2.06 -0.54 0.90; O 1.34 1.95 -1.14; O -0.19 -2.53 -1.18; Hf 0.16 1.34 -2.68; O -1.19 2.43 -1.35; Hf 2.90 0.13 0.90; O 0.24 -2.48 2.09; O 1.43 -0.21 -2.92; O 3.10 -0.67 -0.77; Hf -1.98 0.98 2.41; Si 0.81 2.05 2.54; Si -3.32 -0.79 -0.27; O -2.65 -1.71 -1.55; O -1.88 0.85 -2.85"}, "highest_top": {"distance_from_the_lowest_site_Å": 5.5, "film's_bonds_changed_since_then": {"broken": {"Hf–O": 4, "Hf–N": 1, "Si–N": 1}, "made": {"Hf–N": 3, "Hf–O": 5, "Si–N": 1, "Si–O": 1}}, "neighbours_Å": "N 2.12, O 2.12, O 2.65", "guest's_Bader_charge_e": 0.76, "cell's_moment_μB": 0.0, "guest's_Hirshfeld_moment_μB": 0.14, "highest_filled_level": {"over_the_film's_valence_edge_eV": 2.31, "share_on_the_guest": 0.41}, "film's_strain_energy_eV": 3.27, "atoms_within_3.6_Å_of_the_guest_xyz": "N 1.76 -1.16 0.12; O -1.52 -0.50 1.39; O 1.76 0.64 -1.87; Si 2.08 -0.94 -1.52; N -1.85 2.07 0.27; Si -2.63 0.65 0.86; O -1.20 1.34 -2.38; Hf 0.81 -2.82 0.66; Si -1.21 2.52 -1.25; O 0.41 2.98 -1.42; O 1.17 -1.69 -2.67; Si 1.31 2.05 -2.46; N -3.49 0.12 -0.52; O -2.37 -2.51 -0.82; O 2.70 0.70 2.20"}, "hops": [{"top_eV": 2.23, "neighbours_at_the_top_Å": "O 2.04, N 2.14, Hf 2.75, Hf 2.92", "next_site_eV": 1.2, "neighbours_there_Å": "O 2.15, O 2.24, O 2.41, O 2.59, Hf 2.96", "guest_moves_Å": 2.3, "film's_largest_move_Å": 1.9, "lesser_sites_passed": 1}, {"top_eV": 2.39, "neighbours_at_the_top_Å": "O 2.11, O 2.19", "next_site_eV": 1.01, "neighbours_there_Å": "O 2.11, O 2.13, Hf 2.83", "guest_moves_Å": 2.0, "film's_largest_move_Å": 0.9}, {"top_eV": 2.08, "neighbours_at_the_top_Å": "O 2.07, O 2.13", "next_site_eV": 1.13, "neighbours_there_Å": "N 2.11, O 2.25, O 2.62", "guest_moves_Å": 2.6, "film's_largest_move_Å": 1.6, "lesser_sites_passed": 2}, {"top_eV": 3.53, "neighbours_at_the_top_Å": "N 2.12, O 2.12, O 2.65", "next_site_eV": 2.12, "neighbours_there_Å": "N 2.14, O 2.17, O 2.59", "guest_moves_Å": 3.0, "film's_largest_move_Å": 1.4, "lesser_sites_passed": 2}, {"top_eV": 2.72, "neighbours_at_the_top_Å": "O 2.27, O 2.28, O 2.30, Hf 3.08", "next_site_eV": 1.52, "neighbours_there_Å": "O 2.23, N 2.25, O 2.32, O 2.50, Hf 2.75, Hf 3.14", "guest_moves_Å": 1.4, "film's_largest_move_Å": 1.3, "lesser_sites_passed": 2}, {"top_eV": 3.19, "neighbours_at_the_top_Å": "O 2.05, O 2.12, O 2.51, Hf 2.96, Hf 3.37", "next_site_eV": 0.24, "neighbours_there_Å": "O 2.25, O 2.29, N 2.31, Hf 3.04", "guest_moves_Å": 4.3, "film's_largest_move_Å": 0.5, "lesser_sites_passed": 1}], "film's_bonds_changed_at_the_end": {"broken": {"Hf–N": 3, "Hf–O": 1}, "made": {"Hf–N": 3, "Hf–O": 2}}, "lasting_change_in_the_film_eV": -1.33}}, "cell 2": {"search": "5 paths that a learned potential proposed, 353 pulls and 14 bands met 134 sites and 28 converged saddles, in 12,853 force calls, of which the last 4,921 gained little or nothing.", "barrier_eV": {"r²SCAN": 3.64, "r²SCAN+rVV10": 3.66, "PBEsol": 3.22, "HSE06": 3.5, "DD-PBE0": 3.53}, "r²SCAN": {"lowest_site": {"film's_bonds_changed": {"broken": {"Hf–O": 2}, "made": {"Hf–O": 2}}, "neighbours_Å": "O 2.09, O 2.13, O 2.33, Hf 2.89", "guest's_Bader_charge_e": 0.85, "cell's_moment_μB": 0, "highest_filled_level": {"over_the_film's_valence_edge_eV": 0.87, "share_on_the_guest": 0.47}, "film's_strain_energy_eV": 2.45, "atoms_within_3.6_Å_of_the_guest_xyz": "O 1.35 1.44 0.70; O -0.80 1.92 -0.43; O 1.72 -1.33 0.84; Hf 2.40 -0.67 -1.46; O -1.12 1.56 2.18; O -2.79 0.44 -1.19; Hf 0.34 -2.76 1.46; Si -2.12 1.91 -1.36; Hf -0.02 2.99 1.41; O 1.11 -0.46 -3.33; N -1.63 -1.08 -2.95"}, "highest_top": {"distance_from_the_lowest_site_Å": 11.3, "film's_bonds_changed_since_then": {"broken": {"Hf–O": 4, "Hf–N": 1}, "made": {"Hf–O": 7}}, "neighbours_Å": "N 2.07, N 2.19, Hf 2.75", "guest's_Bader_charge_e": 0.79, "cell's_moment_μB": 0, "highest_filled_level": {"over_the_film's_valence_edge_eV": 1.52, "share_on_the_guest": 0.34}, "film's_strain_energy_eV": 5.7, "atoms_within_3.6_Å_of_the_guest_xyz": "N 0.59 1.82 -0.79; N 2.19 -0.10 0.16; Hf -2.03 -0.80 -1.67; Si 2.24 1.58 -0.42; O -1.63 -2.28 -0.08; O 0.34 -1.50 -2.36; Hf 1.75 -1.15 2.05; O -2.28 1.43 1.24; O -2.43 1.21 -1.49; Si -1.45 -2.33 1.55; O 1.15 0.53 2.90; O 0.09 -2.61 2.02; Hf -1.13 2.97 -0.93; O 0.14 2.90 1.79"}, "hops": [{"top_eV": 2.82, "neighbours_at_the_top_Å": "O 2.18, O 2.31, O 2.33, Hf 2.89", "next_site_eV": 1.54, "neighbours_there_Å": "N 2.27, O 2.42, O 2.62", "guest_moves_Å": 5.7, "film's_largest_move_Å": 1.3, "lesser_sites_passed": 2}, {"top_eV": 1.82, "neighbours_at_the_top_Å": "O 2.24, O 2.32", "next_site_eV": 1.19, "neighbours_there_Å": "N 2.29, O 2.30, Hf 3.50", "guest_moves_Å": 1.9, "film's_largest_move_Å": 0.6}, {"top_eV": 1.5, "neighbours_at_the_top_Å": "O 2.15", "next_site_eV": 0.15, "neighbours_there_Å": "N 2.19, O 2.22", "guest_moves_Å": 2.5, "film's_largest_move_Å": 1.0, "lesser_sites_passed": 5}, {"top_eV": 3.03, "neighbours_at_the_top_Å": "O 2.15, N 2.21, Hf 2.88", "next_site_eV": 2.79, "neighbours_there_Å": "O 2.05, N 2.15, Hf 2.83, Si 3.02", "guest_moves_Å": 3.3, "film's_largest_move_Å": 1.6, "lesser_sites_passed": 1}, {"top_eV": 3.11, "neighbours_at_the_top_Å": "O 2.02, N 2.12, O 2.62, Hf 2.74", "next_site_eV": 2.8, "neighbours_there_Å": "O 2.01, N 2.07, N 2.61, Hf 2.74, Hf 3.02", "guest_moves_Å": 1.1, "film's_largest_move_Å": 1.4}, {"top_eV": 3.64, "neighbours_at_the_top_Å": "N 2.07, N 2.19, Hf 2.75", "next_site_eV": 3.25, "neighbours_there_Å": "N 2.12, N 2.29, O 2.33, Hf 2.73", "guest_moves_Å": 0.9, "film's_largest_move_Å": 1.1}], "film's_bonds_changed_at_the_end": {"broken": {"Hf–O": 5, "Hf–N": 1}, "made": {"Hf–O": 6}}, "lasting_change_in_the_film_eV": 0.0}}}, "doubts": ["Some of these results are doubtful; see the notes after them."], "notes_on_the_results": {"doubts": ["In cell 2 a clearly lower chain also goes 10 Å, but was followed only as far as a shallow site, so the barrier may be too high."]}, "run_times": ["further relaxations at one charge, in r²SCAN at the searches' cutoff, in our DFT code, 2 runs (111 atoms): 83 to 93 s each on one H100.", "a stretch of the search for hops, in r²SCAN at the searches' cutoff, in our DFT code, 4 runs (111 atoms): 436 to 1,151 s each on one H100.", "searches for saddles and their ends with a learned potential, and not DFT, 4 runs (111 atoms): 390 to 432 s each on one shared H100.", "saddles from proposed paths, in r²SCAN at the searches' cutoff, in our DFT code, 2 runs (111 atoms): 121 to 166 s each on one H100.", "bands that could complete a lower chain, in r²SCAN at the searches' cutoff, in our DFT code, 2 runs (111 atoms): 60 s each on one H100.", "single points in r²SCAN, with the search for lower states, in our DFT code, 7 runs (110 to 111 atoms): 206 to 2,372 s each on 8 vCPUs (AMD EPYC 9755).", "single points in r²SCAN, then r²SCAN+rVV10, then PBEsol, with the search for lower states, in our DFT code, 4 runs (111 atoms): 250 to 654 s each on 8 vCPUs (AMD EPYC 9755).", "single points in HSE06, then DD-PBE0, with the search for lower states, in our DFT code, 4 runs (111 atoms): 40 to 53 s each on one H100.", "relaxations of the film with the guest taken out, in r²SCAN at the searches' cutoff, in our DFT code, 2 runs (110 atoms): 347 to 495 s each on 4 vCPUs (AMD EPYC 9755)."]}